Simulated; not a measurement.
{"formula": "RbSbS2", "space_group": "P-1", "property": "pair of antisites", "of": {"defect": "Rb and Sb on each other's sites", "charge": 0}, "method": {"name": "r²SCAN+rVV10 supercell, relaxed in a fixed cell", "program": "dft", "known_error": "It wasn't checked against measurement; in our tests larger cells changed it by up to 0.52 eV, and may change it by more where the two atoms aren't neighbours or leave their sites."}, "notes": ["Two nearby atoms of unlike elements, from among Rb and Sb, were exchanged in a supercell of 64 atoms that repeats every 12.7 Å, and all atoms were relaxed in the fixed cell.", "Only the neutral defect was calculated, though in a crystal with a gap a charged one may cost less.", "An element's sites are numbered in the order in which the structure lists them.", "The values leave out spin–orbit coupling.", "The remaining notes are on the crystal's structure and ground state.", "A measured crystal that otherwise matches it is reported with a distortion to a lower symmetry, which the calculated one lacks.", "The gap in r²SCAN+rVV10 is typically 20 to 30% too narrow, by our tests."], "caution": "The crystal's structure or ground state is in some doubt; see the notes after the results.", "structure": {"cell": {"a": 6.45, "b": 6.467, "c": 12.095, "alpha": 101.11, "beta": 99.47, "gamma": 103.97}, "sites": [["Rb", "2i", 0.1702, 0.4361, 0.3466], ["Rb", "2i", 0.2118, 0.8907, 0.0778], ["Sb", "2i", 0.2843, 0.9877, 0.5868], ["Sb", "2i", 0.3051, 0.4161, 0.8463], ["S", "2i", 0.2611, 0.0235, 0.8179], ["S", "2i", 0.2915, 0.3754, 0.6239], ["S", "2i", 0.3056, 0.4226, 0.0922], ["S", "2i", 0.3285, 0.983, 0.3665]], "relaxed_in": "r²SCAN+rVV10", "starting_structure": "a calculated one from the Materials Project"}, "values": {"energy_to_exchange_two_nearby_atoms_eV": 0.9}, "ground_state": {"method": "r²SCAN+rVV10", "program": "dft", "energy_above_hull_meV_per_atom": 0, "magnetic_order": "none"}, "notes_on_the_results": {"notes": ["The cheapest pair is Rb2–Sb2 (4.15 Å), whose exchange takes 0.90 eV.", "The mean distance to the atoms that were nearest to each site goes from 3.40 to 3.44 Å with Sb on Rb2's site (7 S, which end at 2.41 to 4.50 Å) and from 2.49 to 3.19 Å with Rb on Sb2's site (3 S). Those atoms are each site's nearest before the swap, and needn't be so afterwards. The distances that shorten by 0.4 Å or more, to under 3.6 Å, are 1 Rb–Rb from 3.96 to 3.52 Å, 2 S–Sb from 3.28 to 2.43 Å, 1 S–Sb from 3.35 to 2.54 Å, 1 Rb–S from 4.08 to 3.39 Å and 1 Rb–S from 4.45 to 3.54 Å. In all, 1 Sb and 1 Rb move by 0.9 to 1.0 Å.", "The crystal's gap in r²SCAN+rVV10 is 2.14 eV, and the swap leaves no level deep in it, and no free electrons or holes.", "A learned potential (PET-OMat) gave DFT its first guesses, and found no other low minimum by pushing the atoms around this pair, leaving aside any in which it goes back. Also relaxed: Rb1–Sb1 (4.30 Å), 0.27 eV higher; Rb1–Sb2 (4.44 Å), 0.28 eV higher; Rb2–Sb1 (4.56 Å), 0.35 eV higher; Rb1–Sb2 (3.96 Å), 0.85 eV higher; Rb2–Sb2 (3.97 Å), 0.90 eV higher; Rb2–Sb2 (3.80 Å), 0.92 eV higher. Further pairs were relaxed only with that potential, which puts Rb1–Sb1 (3.97 Å) and Rb1–Sb1 (3.81 Å) higher, though it can misrank them.", "The remaining notes are on the crystal's structure and ground state.", "Only estimates put some other structures of this formula higher, so one may still be lower. They rest partly on a stored DFT result in the DFT code's r²SCAN, shifted by a fit to the scale of the DFT code's r²SCAN+rVV10, and partly on a structure that a learned potential relaxed, and DFT didn't."]}, "run_times": {"this_property": ["The learned potential PET-OMat, relaxations of a supercell with an antisite pair (64 atoms, 9 defect positions): 79 s on 16 vCPUs (AMD EPYC).", "r²SCAN+rVV10 relaxation in a fixed cell, 8 runs (64 atoms, 4 k-points): from 33 s to 53 s (both of those: 7 steps) on 16 vCPUs (AMD EPYC), summing to 5.3 min.", "r²SCAN+rVV10 single point, 16 runs: from 8 s (16 atoms, 48 k-points) to 37 s (64 atoms, 4 k-points, spin-polarised) on 16 vCPUs (AMD EPYC), summing to 8.0 min.", "r²SCAN+rVV10 single point (16 atoms, 16 k-points): 11 s on 4 vCPUs (AMD EPYC).", "Together these used 3.9 vCPU-hours.", "Its runs, timed or not, include those on the perfect crystal."]}}